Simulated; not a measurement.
{"formula": "La4NiGe3", "space_group": "Pmm2", "property": "altermagnetism and spin splitting", "method": {"name": "r²SCAN", "program": "dft", "known_error": "Its classing of a given order agreed with a second analysis for all 137 antiferromagnets in our tests, so it is as sure as the calculated order and structure."}, "caution": "The crystal's structure or ground state is in some doubt; see the notes after the results.", "values": {"is_altermagnet": false, "largest_spin_moment_within_a_sphere_μB": 0.15}, "structure": {"cell": {"a": 4.195, "b": 4.447, "c": 11.256}, "sites": [["La", "1a", 0, 0, 0], ["La", "1b", 0, 0.5, 0.4866], ["La", "1c", 0.5, 0, 0.7107], ["La", "1d", 0.5, 0.5, 0.2181], ["Ni", "1a", 0, 0, 0.2947], ["Ge", "1b", 0, 0.5, 0.7781], ["Ge", "1c", 0.5, 0, 0.4139], ["Ge", "1d", 0.5, 0.5, 0.9297]], "relaxed_in": "r²SCAN", "starting_structure": "a calculated one from the Alexandria database"}, "ground_state": {"method": "r²SCAN", "program": "dft", "energy_above_hull_meV_per_atom": 128, "magnetic_order": "antiferromagnetic", "kind_of_order_is_decided_in_this_method": false}, "notes_on_the_results": {"notes": ["In the calculated order, spins are parallel out to 3.68 Å, and opposed in all of the La1–La3 pairs at 3.87 Å and in none of the La1–La4 pairs at 3.92 Å. An element's sites are numbered as they come in the structure. The real crystal's pattern can be another.", "It isn't an altermagnet, since a translation takes one spin's atoms to the other's, which makes the two spins' bands the same at every k-point. None of the orders that were searched is one.", "The remaining notes are on the crystal's structure and ground state.", "The magnetic order is undecided, since the lowest states are too close to rank with confidence. DFT often gives a metal weak moments that the real one lacks, so this one's may not be real."]}}